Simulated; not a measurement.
{"formula": "Ba3V2O7", "space_group": "I4/mmm", "property": "a calculation that gave no result", "of": {"calculation": "a search for hops corrected by DFT", "settings": {"ion": "Ba", "by": "interstitial", "directions": 3}}, "method": {"name": "a search for hops corrected by DFT, for the crystal as relaxed in r²SCAN+U (U = 1 eV on V)", "program": "UPET 0.3.1, and the DFT code"}, "notes": ["The remaining notes are on the crystal's structure and ground state.", "r²SCAN+U can choose the wrong magnetic order, or give one to a crystal that really has none.", "A U can give moments to a compound with one d electron that really has none, as it does the metal SrVO₃, and VO₂, whose ions really pair."], "caution": "Some of these results are doubtful; see the notes after them.", "structure": {"cell": {"a": 4.03, "c": 20.74}, "sites": [["Ba", "2a", 0, 0, 0], ["Ba", "4e", 0, 0, 0.1796], ["V", "4e", 0, 0, 0.4054], ["O", "2b", 0, 0, 0.5], ["O", "4e", 0, 0, 0.3169], ["O", "8g", 0, 0.5, 0.0938]], "relaxed_in": "r²SCAN+U (U = 1 eV on V)", "starting_structure": "a calculated one from the Open Quantum Materials Database"}, "ground_state": {"method": "r²SCAN+U", "program": "dft", "energy_above_hull_meV_per_atom": 52, "magnetic_order": "antiferromagnetic"}, "notes_on_the_results": {"notes": ["Those differ slightly, which adds to the error of any difference between the runs, and can by itself fail a check.", "No barrier is given for interstitial Ba in all three directions, since DFT didn't settle the saddle in 10 steps from the learned potential's structure. The search ran in the learned potential PET-OMat, in a supercell of 48 atoms that repeats every 8.1 Å, with the crystal's lattice held. The interstitial is made by adding Ba²⁺, against a uniform background charge. In PET-OMat the perfect supercell is slightly unstable: relaxed from small random shifts, its atoms end up to 0.10 Å from their sites, and its energy falls by 1.5 meV per atom, or 0.07 eV in all. The hops are those of the distorted supercell, with one of each kind standing for the rest. As the potential relaxes it in this supercell, without DFT, the interstitial can rest in several forms. The lowest turned up only along one of the paths, and is at (0.00, 0.50, 0.25), with 5 O at 2.48 to 2.89 Å, 1 more O at 2.94 Å, 4 V at 3.71 to 3.78 Å and 4 Ba at 2.89 Å. Form A, which is 0.08 eV higher, is at (0.00, 0.50, 0.25), with 4 O at 2.48 Å and 4 Ba at 2.89 Å. Form B, which is 2.25 eV higher, is at (0.00, 0.40, 0.43), with 5 O at 2.37 to 2.73 Å, 1 more O at 2.95 Å, 2 V at 2.71 Å and 4 Ba at 2.97 to 3.34 Å (3 atoms of O and V have moved up to 2.4 Å). Form C, which is 4.45 eV higher, is a pair of Ba atoms 2.65 Å apart that share one Ba1 site. In r²SCAN+U, the form that turned up along a path is the lowest, and form A is 0.41 eV higher. Energies are counted from the interstitial's lowest form, and the potential's values, in the same supercell, are in brackets. Those values, all of the potential's other figures below and the lengths of the hops come from structures that the potential relaxed and DFT didn't. The interstitial's hops calculated in r²SCAN+U are one from form A to form B, of 4.46 Å, with its saddle at 3.65 eV (4.29); one from form B to form B, of 3.15 Å, at 5.63 eV (4.23). DFT's steps broke off before they had settled the saddle at 5.63 eV and the saddle at 3.65 eV, so each of those energies is only the last step's, and is no result. The potential's own energies, on structures that it relaxed and DFT didn't, give 4.29 eV in this supercell. DFT has no energy for the saddle that limits the path, so none of its figures counts as a value. The potential's own figures are also in doubt, since the top of a hop that may decide the barrier changes from 1.76 to 0.81 eV between supercells of 48 and 288 atoms. Within one search, any second potential only recalculates the energies, with no atom moved, and its figures aren't given here.", "The remaining notes are on the crystal's structure and ground state.", "The lowest calculated mixture of competing phases rests on the fitted energy of V, with which that metal's compounds are usually off by 0.1 eV for each of its atoms, and seldom by over 0.3. Alloys and other metal-rich compounds of V are left out in r²SCAN+U, and one of them might lower the mixture."]}, "run_times": {"this_calculation": ["The learned potential PET-OMat, relaxations and nudged elastic bands for an interstitial's hops, then single points of the smaller cell in MACE-MPA-0 (49 atoms, at least 23 paths, minima and saddles relaxed again with 289 atoms): 4.0 h on 16 vCPUs (AMD EPYC).", "The learned potential PET-OMat, finite-difference Hessian to precondition DFT's steps, 4 runs (49 atoms): 28 to 44 s each on 4 vCPUs (AMD EPYC), summing to 2.6 min.", "r²SCAN+U single point, 23 runs (49 atoms, 9 k-points, spin-polarised, charged cell): 61 s to 8.8 min each on 16 vCPUs, summing to 52 min.", "r²SCAN+U single point, 15 runs (49 atoms, 9 k-points, spin-polarised, charged cell): 28 s to 2.2 min each on 16 vCPUs, summing to 18 min.", "Together these used 83 vCPU-hours."]}}